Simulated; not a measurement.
{"formula": "ScOs2", "space_group": "P6_3/mmc", "property": "relaxed structure and ground state", "method": {"name": "BEEF-vdW", "program": "VASP 6.6.1", "in_general": "The crystal is relaxed with density functional theory in VASP, a plane-wave PAW code, using BEEF-vdW, a nonlocal van der Waals functional that was trained on molecules, solids and surfaces, with spin. DFT starts from a learned potential's guess (PET-MAD or PET-OMat) where that lies near the starting structure, and from the starting structure too where the guess goes far. A few collinear magnetic orders are tried wherever a moment survives, and the relaxation keeps the starting symmetry unless such an order lowers it. All this is at 0 K, for perfectly ordered crystals, without zero-point energy, spin–orbit coupling or a Hubbard U. VASP gives the energies, forces and stresses, and our own optimiser moves the atoms and the cell, with the stress corrected for the finite cutoff."}, "values": {"volume_Å3_per_atom": 16.82, "density_g_per_cm3": 14.0, "formation_energy_eV_per_atom": -0.362, "band_gap_eV": 0.0, "magnetic_order": "none"}, "structure": {"cell": {"a": 5.223, "c": 8.546}, "sites": [["Sc", "4f", "1/3", "2/3", 0.067], ["Os", "2a", 0, 0, 0], ["Os", "6h", 0.8265, 0.653, 0.25]], "relaxed_in": "BEEF-vdW", "starting_structure": "a calculated one from the Materials Project", "before_relaxation": {"space_group": "P6_3/mmc", "cell": {"a": 5.177, "c": 8.597}, "sites": [["Sc", "4f", "1/3", "2/3", 0.067], ["Os", "2a", 0, 0, 0], ["Os", "6h", 0.8272, 0.6544, 0.25]]}}, "notes_on_the_results": {"notes": ["Relaxed ScOs₂: space group P6_3/mmc, 12 atoms in the primitive cell, 16.82 Å³ per atom, 14.00 g/cm³", "Neighbours: Sc has 12 Os (6 at 3.04 and 6 at 3.07 Å) and 4 Sc (1 at 3.13 and 3 at 3.23 Å). Os1 has 6 Os at 2.65 Å and 6 Sc at 3.07 Å [icosahedron]. Os2 has 6 Os (2 at 2.50, 2 at 2.65 and 2 at 2.72 Å) and 6 Sc (4 at 3.04 and 2 at 3.07 Å) [icosahedron].", "Formation energy: −0.362 eV per atom, from hcp Sc (space group P6_3/mmc, ferromagnetic in BEEF-vdW, unlike the real metal) and hcp Os (space group P6_3/mmc).", "Magnetism: no moments. No lower state came from starting with parallel or opposed spins.", "Band gap (BEEF-vdW): none, so it is a metal. The density of states at the Fermi level, averaged over about 0.1 eV, is 1.00 per eV per atom."]}, "run_times": {"this_calculation": ["VASP, BEEF-vdW single point, 10 runs (12 atoms): from 59 s (144 k-points, light settings) to 5.7 min (144 k-points, spin-polarised, light settings) on 16 vCPUs, summing to 22 min.", "The learned potential PET-OMat, finite-difference Hessian to precondition DFT's relaxation, 2 runs (12 atoms): 9 to 11 s each on 4 vCPUs (AMD EPYC).", "VASP, BEEF-vdW relaxation, 2 runs (12 atoms, 3 steps): 3.7 min (144 k-points) and 7.0 min (320 k-points) on 16 vCPUs (AMD EPYC).", "VASP, BEEF-vdW single point with band energies (12 atoms, 320 k-points, bands at 64 k-points): 3.5 min on 16 vCPUs (Intel Xeon).", "Together these used 9.8 vCPU-hours."]}}